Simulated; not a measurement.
{"series": "Capture at the (-1/-2) level of O_i in SiGe, ordered as zinc blende (the real alloy is random), alone and with a neighbouring defect", "what_changes": "the neighbour", "about": "These values are gathered from the members' own records, and the series may have further members that aren't given here. A pair of members is compared in the methods that have both. The methods disagree on it if two put it in opposite orders, each by more than any stated margin, and it's otherwise too close to tell if one is within that margin. Signs are counted likewise. A percentage is null where the mean size is within the margin. Agreement between methods doesn't show that they're right.", "quantities": [{"quantity": "the level above the valence band, in eV", "methods_and_checks": ["DFT, in supercells of 120 to 224 sites, with the screened hybrid HSE06, r²SCAN with 1/ε∞ of exact exchange (DD-r²SCAN), the middle-range hybrid HISS and plain r²SCAN. Each has its own band edges and its own curves, along the line between the two charges' minima. A small v is a vacancy. HSE06's levels passed their lab check, missing 55 measured ones, mostly in Si, Ge and GaN, by 0.13 eV on average (10% of the gap), while HISS's and r²SCAN's failed it. HSE06's differences within a host missed by 0.14 eV, nearly their own mean size, its only three in oxides were about 0.4 eV too shallow, and no gate oxide or silicon nitride was checked."], "members": [{"member": "v_Ge–O_i", "note": "Its own record has further notes."}, {"member": "v_Si–O_i", "note": "Its own record has further notes. The search for starts, in HSE06 or r²SCAN, met a state well under its own lowest v_Si–O_i(-1), at this charge or another, in which the host had rearranged further or another defect had formed. That state wasn't taken as a start. The search for starts, in HSE06 or r²SCAN, met a state well under its own lowest v_Si–O_i(-2), at this charge or another, in which the host had rearranged further or another defect had formed. That state wasn't taken as a start.", "HSE06": 0.86, "DD-r²SCAN": 0.87, "HISS": 1.1, "r²SCAN": 0.69}]}, {"quantity": "the mean of the two charges' relaxation energies, in eV", "methods_and_checks": ["DFT, in supercells of 120 to 224 sites, with the screened hybrid HSE06, r²SCAN with 1/ε∞ of exact exchange (DD-r²SCAN), the middle-range hybrid HISS and plain r²SCAN. Each has its own band edges and its own curves, along the line between the two charges' minima. A small v is a vacancy. These missed their lab check: 20 in HSE06, mostly in GaN, were too large by 0.17 eV on average (53% of their mean), as an offset and not a factor, though changes within a host were good to 28%."], "members": [{"member": "v_Ge–O_i", "note": "Its own record has further notes."}, {"member": "v_Si–O_i", "note": "Its own record has further notes.", "DD-r²SCAN": 0.14, "HISS": 0.16, "r²SCAN": 0.12}]}, {"quantity": "the classical barrier to capturing an electron, in eV, where the level is in the gap and the curves give one under 2.5", "methods_and_checks": ["DFT, in supercells of 120 to 224 sites, with the screened hybrid HSE06, r²SCAN with 1/ε∞ of exact exchange (DD-r²SCAN), the middle-range hybrid HISS and plain r²SCAN. Each has its own band edges and its own curves, along the line between the two charges' minima. A small v is a vacancy. These missed their lab check: half of 16 in HSE06 were 0.12 to 2.3 eV where the measured activation energy is under 0.09, so a high one doesn't show that the real capture is slow."], "members": [{"member": "v_Ge–O_i", "note": "Its own record has further notes.", "r²SCAN": 0.0}, {"member": "v_Si–O_i", "note": "Its own record has further notes.", "HSE06": 0.01, "DD-r²SCAN": 0.01, "HISS": 0.01, "r²SCAN": 0.0}]}, {"quantity": "the classical barrier to capturing a hole, in eV, where the level is in the gap and the curves give one under 2.5", "methods_and_checks": ["DFT, in supercells of 120 to 224 sites, with the screened hybrid HSE06, r²SCAN with 1/ε∞ of exact exchange (DD-r²SCAN), the middle-range hybrid HISS and plain r²SCAN. Each has its own band edges and its own curves, along the line between the two charges' minima. A small v is a vacancy. These missed their lab check: half of 16 in HSE06 were 0.12 to 2.3 eV where the measured activation energy is under 0.09, so a high one doesn't show that the real capture is slow."], "members": [{"member": "v_Ge–O_i", "note": "Its own record has further notes. HSE06's is 0.8 to 1.3, by where the extension begins. HISS's rests on an extended curve."}, {"member": "v_Si–O_i", "note": "Its own record has further notes. HSE06's, DD-r²SCAN's and HISS's rest on an extended curve."}]}]}